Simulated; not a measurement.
{"fragment": "SiH3SiH2SiH2", "formula": "Si3H7", "covered_by": "Cl*, 10 in the cell, or 9.0 a nm²", "face": "CoSi₂(111)", "about": "Part of a network of reactions for the thermal atomic layer deposition of CoSi2 on itself. The slab was cut from the crystal at rev-vdW-DF2's lattice (a = 5.349 Å), and is 10.7 Å thick, with its lowest 50% of atoms held and Si outermost. In rev-vdW-DF2 it had the lowest surface energy of 18 endings of 9 low-index faces that aren't polar, each in its smallest cell, at chemical potentials midway between those of the film's equilibria with its two neighbouring solids. In rev-vdW-DF2's tests of this slab with Cl, CO and an adatom, a finer k-mesh than the energies' moved an energy of adsorption by up to 0.02 eV (1.6%), a wider cell (where the site was the same) by 0.01 eV (1.2%), and more held layers by 0.09 eV (7.5%), where the percentages are of those energies' mean size.", "method": "Plane-wave PAW DFT in our DFT code. rev-vdW-DF2 made the structures and vibrations, from starts that learned potentials proposed, and r²SCAN+rVV10, optB88-vdW and RPBE are single points on those structures. optB88-vdW is close kin to rev-vdW-DF2, so their agreement shows little. RPBE has no dispersion, so it binds large fragments too weakly, to the slab and to each other. A star marks what is adsorbed. Energies are electronic, with no zero-point energy unless they say so. PET-MAD ran with D3 dispersion. The slab is Co36Si72, with its lowest 54 atoms held, in a cell of 1.12 nm² by 30 Å, with a dipole correction. Its k-mesh is 2×2 shifted for structures and 3×3 shifted for energies, which are extrapolated from a Gaussian smearing of 0.2 eV. Each energy had a search for lower electronic states. rev-vdW-DF2's also tested for a magnet, and the other methods have spin only where it found one. In a bond or a structure the slab's atoms are marked (s) and the layer's (l), and z is from the slab's highest atom under the layer alone. Atoms count as bonded within 1.22 times the sum of their covalent radii plus 0.1 Å, and hollows of different stacking aren't told apart. Wavenumbers are with the slab held still, so by the reduced mass the stretch of a bond to one of its atoms is too low, by up to about half where that atom is much the lighter. The layer is held still too, so the stretch of a heavy atom's bond to one of its light atoms can be several times too low. The layer's copies are spectators, and whatever the equation names is added to them. Every structure has that same count, which stay whole on the slab but are arranged anew, and its energy is taken against the layer alone, as its own search arranged it, which needn't be the lowest way. What is added can squeeze the spectators into the rest of a small cell, which can cost more than on a wide face at this coverage. Only a metal atom that is added, bare or in a complex, may bond to spectators, and not if one of its ligands is their like. Any other bond to one counts as another species, and so as another step. Whether such a layer would form, or last at a process's temperature, isn't tested here.", "the_layer_alone_in_rev-vdW-DF2": {"copies_by_their_bonds": {"Cl to 1 Si": 9, "Cl to 1 Co and 1 Si": 1}, "it_rebuilds_the_face": "It moves atoms of the slab by up to about 1.5 Å."}, "known_errors": ["Against 9 binding energies of H, O and small molecules on Ru, Rh and Ir, derived from measurements, the mean absolute error was 0.33 eV (29% of the mean size) in rev-vdW-DF2, 0.49 (43%) in r²SCAN+rVV10, 0.33 (29%) in optB88-vdW and 0.29 (25%) in RPBE. In rev-vdW-DF2, all of them were too strong. RPBE's error is mostly that of NH₃ and two alkanes, which it binds too weakly or not at all. In rev-vdW-DF2, 7 differences between them of over 0.2 eV (0.61 on average) were 25% off, and 100% had the right sign. So rev-vdW-DF2 missed our pass mark (0.2 eV and 25%, with differences under 50% off and 85% right in sign). Trends between faces are barely tested. No measured case had a halogen, a precursor or a large ligand, or was on Mo or a compound.", "That check is of clean faces. Among spectators only two values were checked, water's binding among O on Ru and CO's barrier to burning among O on Rh (with 0.44 of a layer, against the measured 0.5), and the mean absolute error was 0.18 eV (20% of the mean size) in rev-vdW-DF2, 0.33 (37%) in r²SCAN+rVV10, 0.18 (21%) in optB88-vdW and 0.27 (30%) in RPBE. These are too few for a pass.", "A lower arrangement may exist. A fragment that is no step's reactant has seldom had such a start.", "Of 161 random states and tops on covered faces, a search twice as long from another seed found one lower by over 0.1 eV for 29 (18%), by 1.12 eV at most, and only a higher one for 25. It found one for 1 of the 2 that had none.", "In 14 random cases with no spin in the narrower cells, VASP's r²SCAN+rVV10 gave the saddles' heights over their two ends within 0.008 eV of this program's on average (1.0% of their mean size), and 0.04 eV at worst."], "search": "The learned potential PET-MAD relaxed 121 starts, and then 96 changes to the lowest. One more had DFT's state on the clean face, held while the spectators settled. Some were set aside, as it bonded to a spectator (38 starts); a spectator rose out of contact with the slab (16 starts); it broke up (3 starts); one of the slab's atoms left its site (1 start). Another learned potential relaxed the lowest again. DFT relaxed 6 of the proposed structures.", "reaction": "3 SiH4(g) → SiH3SiH2SiH2* + 2.5 H2(g)", "its_energy_eV": {"covered": {"rev-vdW-DF2": 0.42, "r²SCAN+rVV10": 0.61, "optB88-vdW": 0.4, "RPBE": 2.17, "range": "1.77 eV, 197% of their mean size (0.21 eV without RPBE)", "signs": "agree"}, "clean": {"rev-vdW-DF2": -1.04, "r²SCAN+rVV10": -1.11, "optB88-vdW": -0.97, "RPBE": -0.09}}, "rise_from_the_clean_face_eV": {"rev-vdW-DF2": 1.46, "r²SCAN+rVV10": 1.72, "optB88-vdW": 1.36, "RPBE": 2.25, "range": "0.89 eV, 52% of their mean size (0.36 eV without RPBE)", "signs": "agree"}, "in_rev-vdW-DF2": {"bonded": "Si to 1 Co", "bonded_on_the_clean_face": "Si to 1 Co and 2 Si", "bonds_to_the_slab_Å": {"Si1–Co(s)": [2.4]}, "own_bonds_Å": {"Si1–H2": 1.5, "Si1–H3": 1.5, "Si1–Si4": 2.37, "Si4–H5": 1.5, "Si4–H6": 1.49, "Si4–Si7": 2.35, "Si7–H8": 1.49, "Si7–H9": 1.49, "Si7–H10": 1.49}, "bader_charge_e": 0.12, "bader_charges_e": {"Si1": 1.33, "Si4": 1.3, "Si7": 1.95}, "work_function_eV": {"the_layer_alone": 5.88, "with_it": 5.49}, "wavenumbers_cm-1": "34 56 89 104 113 143 194 229 373 400 424 480 497 517 626 669 743 755 844 898 906 914 915 2078 2100 2126 2142 2154 2156 2190", "to_the_nearest_spectators_Å": ["H3–Cl(l) 2.82", "H2–Cl(l) 2.91", "H6–Cl(l) 2.93"], "structure_Å": "Si1 0.00 0.00 1.43; H2 -0.35 -1.41 1.80; H3 1.39 0.22 1.96; Si4 -1.25 1.17 3.07; H5 -0.41 2.24 3.69; H6 -2.54 1.78 2.62; Si7 -1.66 -0.55 4.62; H8 -2.56 -1.57 4.01; H9 -0.36 -1.21 4.96; H10 -2.29 -0.03 5.87; Co(s) 0.02 0.06 -0.97; Cl(l) 3.53 2.02 1.65; Cl(l) -0.28 -4.32 1.67; Cl(l) -4.91 2.50 1.07"}, "doubts": ["Some of these results are doubtful; see the notes after them."], "notes_on_the_results": {"doubts": ["SiH3SiH2SiH2*, with the layer, moves an atom of the slab by about 1.15 Å, so it doesn't simply lie on the face as that was cut.", "SiH3SiH2SiH2* on the clean face has a pose 0.38 eV lower in rev-vdW-DF2 that counts as broken, though its Si–H distance is only 2.06 Å, so its energy depends on where a bond is taken to end.", "In rev-vdW-DF2 2 of 4 starts of SiH3SiH2SiH2* on the clean face didn't stay as they were. The lowest of those became SiH3SiHSiH2* + H*, 0.38 eV below the given state, which may be short-lived."]}, "run_times": ["a search for a fragment's layers with the learned potential PET-MAD (126 atoms): 2,509 s on 16 vCPUs (AMD EPYC).", "anneals by molecular dynamics, and relaxations with a learned potential, and not DFT (118 atoms): 99 s on one shared H100.", "relaxations with a learned potential, and not DFT, 2 runs (118 to 128 atoms): 2 s each on one shared H100.", "rev-vdW-DF2 relaxation of a slab in our DFT code, 11 runs (118 to 128 atoms): 76 to 323 s each on 16 vCPUs (AMD EPYC, Intel Xeon).", "rev-vdW-DF2 single point on a slab in our DFT code, with a search for lower electronic states, 4 runs (118 to 128 atoms): 38 to 816 s each on 16 vCPUs (AMD EPYC, Intel Xeon).", "a search for a fragment's poses with the learned potential PET-MAD (118 atoms): 792 s on 16 vCPUs (AMD EPYC).", "a search for a fragment's poses among spectators with the learned potential PET-MAD (128 atoms): 909 s on 16 vCPUs (AMD EPYC).", "a search for spectators' places around a held fragment with the learned potential PET-MAD (128 atoms): 263 s on 16 vCPUs (AMD EPYC).", "r²SCAN+rVV10 single point on a slab in our DFT code, with a search for lower electronic states, 2 runs (118 to 128 atoms): 235 to 272 s each on 16 vCPUs (AMD EPYC, Intel Xeon).", "optB88-vdW single point on a slab in our DFT code, with a search for lower electronic states, 2 runs (118 to 128 atoms): 65 to 89 s each on 16 vCPUs (AMD EPYC).", "RPBE single point on a slab in our DFT code, with a search for lower electronic states, 2 runs (118 to 128 atoms): 58 to 126 s each on 16 vCPUs (AMD EPYC, Intel Xeon).", "rev-vdW-DF2 force constants of an adsorbate by finite differences in our DFT code, 2 runs (128 atoms): 412 to 425 s each on 16 vCPUs (AMD EPYC)."]}